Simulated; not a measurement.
{"film": "amorphous In–Ga oxide (In:Ga = 1:5)", "defect": "an oxygen vacancy", "method": "Plane-wave PAW DFT in VASP 6.6.1, with the potentials In_d, Ga_d_GW, Zn, O and H, at 450 eV, in a periodic amorphous cell of about 72 metal atoms, made self-consistent at the one k-point (¼, ¼, ¼). Each run begins with a rough one in PBEsol, which in a charged cell gives a BRMIX warning, as it starts from neutral atoms. Every run is a single point at a structure that r²SCAN relaxed in our DFT code, in a cell that a learned potential had quenched. A defect's structure is a minimum from a search about one site. It needn't be the lowest there, nor its charge the stable one. The cell has one defect for about 100 O, and a uniform background cancels any charge. Its O are matched to the perfect film's by the least movement, which also names any vacant site, and a distance from the defect is from the nearest of that site and its H. r²SCAN and LAK are meta-GGAs, and HSE06 is a screened hybrid. A shift is a core electron's binding energy, as XPS sees it, less its element's mean in the perfect cell. An initial-state shift has no hole, and is that of the depth of r²SCAN's 1s level, for the metals too. A shift with the hole comes from the cost in total energy of taking an electron from one atom's O 1s, In 3d, Ga 2p or Zn 2p shell and out of the cell, while the valence electrons relax, without spin, and the atoms and the other core electrons are held. That cost less the 1s level's depth is set against its mean over eight O, or two atoms of that metal, drawn at random from the perfect cell, and the difference is added to the initial-state shift. A defect's cell is aligned with the perfect one on the levels of the half of the atoms that lie furthest from the defect. The atoms described are any hydroxyl's O, the nearest metal to any H on metal and, where electrons are trapped, the nearby metal or pair of metals whose spheres gain most s electrons in r²SCAN. Beside an H, those must also match the metals that hold the electrons in our DFT code. If that leaves no O or no metal, the most changed one is added, which is that within 4 Å whose 1s level the defect moves most, up or down. In, Ga and Zn count as bonded to O within 2.65, 2.35 and 2.5 Å, and to H within 2.45, 2.2 and 2.25, and H to O within 1.3.", "film's_making": "The film is modelled by 8 cubic, periodic and stoichiometric cells of 180 atoms, with no surface and no hydrogen of their own. A learned potential cooled each from a melt, at 10 K/ps from 1,900 to 700 K, at no pressure. r²SCAN relaxed the cells to zero pressure, though a cube keeps a shear stress of about 1 GPa, and aged them: it put a vacancy (neutral, and +2) or a proton at each O, or a hydride beside each metal atom, relaxed, undid that and relaxed again, and kept any form that was over 0.04 eV lower with no O–O or metal–metal bond. A wider search can still find lower ones. A sputtered or ALD film isn't made so, and its structure may differ.", "known_errors": "An initial-state shift can have the wrong sign beside a defect: in our first 450 or so defects, r²SCAN's hole added 0.4 to 1.0 eV at a hydroxyl, and took 0.3 to 1.0 eV from a metal with trapped electrons, 0.2 ± 0.1 from a hydride's metal and 0.1 ± 0.2 from an O beside a vacancy. Beside a charged defect that was alone, with no free carriers, the shifts would be roughly 0.2 eV higher for each positive charge and lower for each negative one, which can be 100% of them, and that isn't added. The few drawn atoms leave the zero of the shifts with a hole unsure by about 0.04 eV, or 8% of a shift of 0.5 eV. In five defects' cells, a cutoff of 600 eV or four k-points moved r²SCAN's shifts by at most 0.01 eV, or 2% of their mean size. Between gases, such shifts were within about 5% of those of PySCF with all electrons, though each metal had only two or three gases. No larger cell was tried, and no second code has repeated a film.", "lab_check": "Against hydroxyls' measured O 1s shifts in eight crystalline hydroxides and oxyhydroxides, r²SCAN's were 14% (0.16 eV) off on average, mostly too small, which passes our bar of 25%. LAK's and HSE06's were 12% off. In amorphous InGaZnO₄, ZnGa₂O₄ and ZnAl₂O₄, seven separations of O 1s from a metal's line, less the same in that metal's own oxide, were 92% (0.23 eV) off in r²SCAN, which misses that bar, though the sources themselves scatter by 0.1 to 0.3 eV. The shifts of metal–metal bonds in GaSe and InSe had the right sign and were 33% too small, but are too few for a test. No shift at a vacancy or a hydride was checked.", "series": "XPS shifts: oxygen vacancies in amorphous In–Ga oxide (In:Ga = 1:5)", "cell": {"name": "cell 6, site 101", "atoms_with_no_defect": "In12 Ga60 O108", "side_Å": 13.13, "film's_density_g/cm³": 5.5}, "charge": "+2", "metals_about_the_vacant_site_in_the_perfect_film": "InGa2", "atoms_within_4_Å_of_the_defect_or_described_below,_by_their_numbers_in_this_cell,_xyz_in_Å": "the vacant site: 0.00 0.00 0.00; O 142: -1.10 -0.11 -0.94; Ga 22: -1.48 -0.11 0.91; Ga 24: -0.11 0.91 -2.10; O 98: 1.60 -1.60 0.50; O 88: -0.36 -1.09 2.07; In 5: 1.97 0.16 1.57; O 86: 0.61 1.81 1.67; O 132: -0.05 2.62 -1.37; Ga 39: 0.33 -2.67 1.36; O 128: 2.81 1.27 -0.03; O 108: 1.50 0.38 -2.68; O 164: -2.96 -1.15 0.46; O 130: -2.40 1.28 1.70; Ga 34: 0.24 3.18 0.41; Ga 57: -2.50 -1.69 -1.28; O 104: -0.40 -3.52 -0.11; Ga 26: 3.04 0.64 -1.74; O 175: -1.15 -2.24 -2.64; Ga 23: 2.86 -2.32 -0.63; Ga 48: 0.03 -3.46 -1.89; O 141: 1.45 0.15 3.69", "about_this_form": ["A wider search in r²SCAN has since found a lower form at this site and charge."], "atoms": [{"line": "O 1s of atom 142", "is": "the most changed O within 4 Å", "neighbours_(and_how_many_O_each_metal_has)": "Ga at 1.83 Å (4 O), Ga at 1.89 Å (4 O), Ga at 2.14 Å (5 O)", "from_the_defect_Å": 1.45, "in_the_perfect_film": "Ga at 1.81 Å (4 O), Ga at 1.86 Å (4 O), Ga at 2.11 Å (5 O)", "moved_from_there_Å": 1.35, "initial-state_shift_in_r²SCAN_eV": 0.14, "of_which_the_change_from_the_perfect_film_eV": 0.6, "shift_with_the_hole_eV": {"r²SCAN": 0.03, "LAK": 0.07, "HSE06": 0.02}}, {"line": "Ga 2p of atom 24", "is": "the most changed metal within 4 Å", "neighbours": "O at 1.80, 1.83, 1.86 and 2.05 Å; nearest metal In at 3.02 Å", "from_the_defect_Å": 2.29, "in_the_perfect_film": "O at 1.81, 1.81, 1.84 and 1.86 Å; nearest metal In at 2.94 Å", "moved_from_there_Å": 0.61, "initial-state_shift_in_r²SCAN_eV": 0.16, "of_which_the_change_from_the_perfect_film_eV": 0.65, "shift_with_the_hole_eV": {"r²SCAN": 0.06, "LAK": 0.09, "HSE06": 0.08}}], "other_atoms_within_4_Å": {"columns": "the atom (and its neighbours), its distance from the defect in Å, its initial-state shift in r²SCAN, and the change in that from the perfect film, in eV", "rows": ["Ga 22 (4 O) 1.75 0.09 0.21", "O 98 (InGa2) 2.31 0.11 0.29", "O 88 (Ga3, was InGa3) 2.37 0.54 0.20", "In 5 (5 O, was 6 O) 2.52 0.53 0.36", "O 86 (In2Ga) 2.54 0.04 0.34", "O 132 (InGa2) 2.96 0.15 0.46", "Ga 39 (4 O, was 5 O) 3.02 0.32 0.07", "O 128 (InGa2) 3.09 0.18 0.10", "O 108 (InGa2) 3.10 -0.55 -0.17", "O 164 (InGa2) 3.20 -0.73 -0.38", "O 130 (InGa2) 3.21 -0.04 -0.11", "Ga 34 (4 O) 3.22 -0.18 0.27", "Ga 57 (5 O) 3.28 0.11 -0.05", "O 104 (Ga3) 3.54 0.46 0.01", "Ga 26 (4 O) 3.56 -0.33 -0.03", "O 175 (Ga3) 3.65 0.44 -0.19", "Ga 23 (5 O) 3.74 0.15 -0.33", "Ga 48 (4 O) 3.95 -0.09 -0.25", "O 141 (In2Ga2) 3.97 1.04 0.15"]}, "initial-state_shifts_in_r²SCAN_of_the_cell's_107_O": {"mean_change_from_the_perfect_film_of_the_12_within_4_Å_eV": 0.11, "greatest_eV": {"here": 1.04, "at_the_same_sites_in_the_perfect_film": 0.89}, "number_over_+0.8_eV": {"here": 3, "at_the_same_sites_in_the_perfect_film": 1}}, "rough_addition_to_the_shifts_beside_the_defect_if_it_were_alone,_with_no_background_or_free_carriers,_as_a_point_charge_in_the_film's_calculated_static_permittivity_eV": 0.43, "mean_seconds_for_one_hole_on_16_vCPUs,_with_the_last_two_starting_from_r²SCAN's_orbitals": {"the start in PBEsol": 311, "r²SCAN": 492, "LAK": 577, "HSE06": 3008}, "run_times": ["r²SCAN ground state, with core levels and field gradients, in VASP, 2 runs (179 to 180 atoms): 471 to 748 s each on 16 vCPUs (AMD EPYC, Intel Xeon).", "single points with a core hole in r²SCAN, then LAK, then HSE06, in VASP, 2 runs (179 atoms): 3,751 to 5,027 s each on 16 vCPUs (AMD EPYC).", "LAK ground state, with core levels and field gradients, in VASP (179 atoms): 1,404 s on 16 vCPUs (Intel Xeon).", "HSE06 ground state, with core levels and field gradients, in VASP (179 atoms): 3,523 s on 16 vCPUs (AMD EPYC)."]}